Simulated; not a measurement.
{"formula": "PrIn2Cl5", "space_group": "Pnma", "property": "electronic permittivity and Born charges", "method": {"name": "HSE06 perturbation theory, with the ions held, on the structure from r²SCAN+rVV10", "program": "our DFT code", "known_error": "In our tests of HSE06 on 19 crystals without moments, the electronic permittivity was typically 2% from the measured one, and at worst 35% too low, but no tested crystal had 4f in the core."}, "notes": ["The indices and the reflectance, at normal incidence, hold well below the gap and above the vibrations, and the polarisability is by Clausius and Mossotti's relation. A single permittivity is a mean over directions, and the single index and the reflectance follow from the mean electronic permittivity. The principal indices are listed lowest first, and the birefringence is their spread.", "Tensors have x along a and y in the plane of a and b, and a Born tensor is that of the atom at its site's listed position, with a row for each direction of the field. An element's sites are numbered in the structure's order.", "The structure's stability wasn't tested in HSE06.", "The remaining notes are on the crystal's structure and ground state.", "Pr is calculated as trivalent, with its 4f electrons held in the core, so their moment and levels are left out. Its PAW file is pslibrary's, regenerated with an added f projector that was set by agreement with VASP.", "The gap in r²SCAN+rVV10 is usually too narrow, but the 4f levels that are left out, above all Pr's and Tb's, can really lie inside a wide gap, and make the real one narrower still."], "caution": "Some of these results are doubtful; see the notes after them.", "values": {"electronic_permittivity": 4.23, "refractive_index": 2.06, "principal_refractive_indices": [2.028, 2.055, 2.084], "birefringence": 0.056, "reflectance_below_the_gap": 0.119, "electronic_polarisability_Å3_per_formula_unit": 27.4, "electronic_permittivity_tensor": [[4.22, 0, 0], [0, 4.34, 0], [0, 0, 4.11]], "born_charges_e": [{"site": "Pr", "mean": 3.94, "tensor": [[3.96, 0, -0.25], [0, 3.99, 0], [-0.35, 0, 3.86]]}, {"site": "In", "mean": 2.13, "tensor": [[2.1, 0.02, 0.04], [-0.01, 2.41, -0.27], [0.01, -0.31, 1.88]]}, {"site": "Cl1", "mean": -1.75, "tensor": [[-1.79, 0, -0.34], [0, -1.86, 0], [-0.17, 0, -1.6]]}, {"site": "Cl2", "mean": -1.67, "tensor": [[-1.78, 0, 0.21], [0, -1.61, 0], [0.15, 0, -1.6]]}, {"site": "Cl3", "mean": -1.81, "tensor": [[-1.99, 0, 0.21], [0, -1.83, 0], [0.21, 0, -1.6]]}, {"site": "Cl4", "mean": -1.49, "tensor": [[-1.29, -0.02, -0.23], [0.03, -1.75, 0.32], [-0.17, 0.25, -1.41]]}]}, "structure": {"cell": {"a": 12.559, "b": 8.832, "c": 7.991}, "sites": [["Pr", "4c", 0.0067, 0.25, 0.0785], ["In", "8d", 0.1703, 0.0091, 0.5572], ["Cl", "4c", 0.0038, 0.25, 0.4306], ["Cl", "4c", 0.1913, 0.25, 0.8875], ["Cl", "4c", 0.2884, 0.25, 0.3415], ["Cl", "8d", 0.0738, 0.5457, 0.1719]], "relaxed_in": "r²SCAN+rVV10", "starting_structure": "a calculated one from the Materials Project"}, "ground_state": {"method": "r²SCAN+rVV10", "program": "our DFT code", "energy_above_hull_meV_per_atom": 12, "magnetic_order_without_4f_moments": "none"}, "notes_on_the_results": {"notes": ["The field's k-mesh was a little too coarse. So HSE06's response is corrected by two thirds of the change that r²SCAN shows from that mesh to a converged one, since HSE06's electronic permittivity changed by about that share in our tests. Uncorrected, the mean electronic permittivity is 4.19."]}, "run_times": {"this_property": ["Our DFT code, HSE06 single point (32 atoms, 8 k-points): 5.5 min on 16 vCPUs (Intel Xeon).", "Our DFT code, HSE06 DFPT permittivity and Born charges with their ground state (32 atoms, 8 k-points): 43 min on 32 vCPUs (Intel Xeon).", "Our DFT code, r²SCAN DFPT permittivity and Born charges with their ground state, 2 runs (32 atoms): 3.6 min (8 k-points) and 16 min (24 k-points, 144-point k-mesh for the field's response in a reduced basis) on 16 vCPUs (AMD EPYC).", "Together these used 29 vCPU-hours."]}}